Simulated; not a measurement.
{"formula": "CsLuP2Se7", "space_group": "C2", "property": "effective masses", "method": {"name": "r²SCAN+rVV10 without spin–orbit coupling or phonons, as the bare bands' conductivity masses, averaged over each edge's carriers at 300 K", "program": "The DFT code and BoltzTraP2 26.3.1", "known_error": "In our tests against HSE06 with spin–orbit coupling, r²SCAN's mean masses were 8% off for the electrons of 12 semiconductors and 13% off for the holes of nine, which were mostly too light."}, "notes": ["A carrier's mass is the harmonic mean over directions.", "The distance to the next band is the least at one k-point, among the states within 0.1 eV of the edge.", "The remaining notes are on the crystal's structure and ground state.", "The gap in r²SCAN+rVV10 is typically 20 to 30% too narrow, by our tests."], "values": {"electron_mass_mₑ": 0.51, "electron_masses_by_direction_mₑ": {"at 9° from the normal to the bc plane": 0.29, "along b": 0.48, "at 9° from c": 3.0}, "electron_density_of_states_mass_mₑ": 0.71, "effective_density_of_conduction_states_at_300_K_per_cm3": 1.5e+19, "conduction_bottom_at": "Γ", "distance_to_the_next_conduction_band_eV": 0.64, "hole_mass_mₑ": 2.0, "hole_masses_by_direction_mₑ": {"at 22° from c": 1.8, "at 8° from [101]": 2.1, "along b": 2.3}, "hole_density_of_states_mass_mₑ": 1.9, "effective_density_of_valence_states_at_300_K_per_cm3": 6.7e+19, "valence_top_at": "Γ", "distance_to_the_next_valence_band_eV": 0.1}, "structure": {"cell": {"a": 9.312, "b": 10.425, "c": 6.866, "beta": 99.34}, "sites": [["Cs", "2a", 0, 0, 0], ["Lu", "2b", 0, 0.6098, 0.5], ["P", "4c", 0.1936, 0.2554, 0.5938], ["Se", "2b", 0, 0.1181, 0.5], ["Se", "4c", 0.1253, 0.4173, 0.7579], ["Se", "4c", 0.1626, 0.6366, 0.1956], ["Se", "4c", 0.2088, 0.789, 0.6693]], "relaxed_in": "r²SCAN+rVV10", "starting_structure": "a calculated one from the Open Quantum Materials Database"}, "ground_state": {"method": "r²SCAN+rVV10", "program": "dft", "energy_above_hull_meV_per_atom": 0, "magnetic_order": "none"}, "run_times": {"this_property": ["r²SCAN+rVV10 single point with band energies, 6 runs (11 atoms, 36 k-points): from 9 s (bands at 52 k-points) to 1.7 min (bands at 320 k-points) on 16 vCPUs, summing to 5.6 min.", "BoltzTraP2, band interpolation and Boltzmann transport (11 atoms, 5 bands, 747 irreducible k-points): 22 s on 4 vCPUs (AMD EPYC).", "Together these used 91 vCPU-minutes."]}}